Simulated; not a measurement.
{"formula": "Y2In2Al", "space_group": "P4/mbm", "property": "plasma frequency and Fermi velocity", "method": {"name": "r²SCAN", "program": "The DFT code and BoltzTraP2 26.3.1", "known_error": "In our tests on 28 metals, its plasma frequencies missed the measured ones by 13% in the median and were mostly too high, most of all in the magnets Fe and FeSn, at 1.7 and 2.6 times the measured."}, "notes": ["BoltzTraP2 interpolated the bands from 540 irreducible k-points. The sums over the Fermi surface are at 300 K, without spin–orbit coupling. The plasma frequency is Drude's, unscreened. All electrons are taken to have one mean free path λ, which isn't calculated. Correlations that make electrons heavier are left out."], "values": {"plasma_frequency_eV": 3.51, "rms_fermi_velocity_1e5_m_per_s": 5.23, "resistivity_times_mean_free_path_1e-16_ohm_m2": 21.9, "lowest_plasma_frequency_eV": 3.32, "highest_plasma_frequency_eV": 3.6, "resistivity_times_mean_free_path_along_best_axis_1e-16_ohm_m2": 21.7, "resistivity_times_mean_free_path_along_worst_axis_1e-16_ohm_m2": 22.0}, "structure": {"cell": {"a": 7.327, "c": 4.716}, "sites": [["Y", "4g", 0.17, 0.67, 0], ["In", "4h", 0.3628, 0.8628, 0.5], ["Al", "2b", 0, 0, 0.5]], "relaxed_in": "r²SCAN", "starting_structure": "a calculated one from the Alexandria database"}, "ground_state": {"method": "r²SCAN", "program": "dft", "energy_above_hull_meV_per_atom": 78, "magnetic_order": "none"}, "notes_on_the_results": {"notes": ["The plasma frequency is 3.60 eV in the ab plane and 3.32 along c, with a root mean square of 3.51. On their own k-mesh, these sums have 0.44 states per eV and atom at the Fermi level.", "The resistivity times λ is 22.0 × 10⁻¹⁶ Ω m² in the ab plane and 21.7 along c, with a harmonic mean of 21.9."]}, "run_times": {"this_property": ["r²SCAN single point with band energies (10 atoms, 180 k-points, bands at 42 k-points): 27 s on 4 vCPUs (Intel Xeon).", "r²SCAN single point with band energies, 6 runs (10 atoms, 180 k-points): from 9 s (bands at 96 k-points) to 19 s (bands at 320 k-points) on 16 vCPUs (Intel Xeon), summing to 92 s.", "BoltzTraP2, band interpolation and Boltzmann transport, 4 runs (10 atoms, 6 bands): from 3 s (42 irreducible k-points) to 6 s (540 irreducible k-points) on 4 vCPUs (AMD EPYC), summing to 15 s.", "Together these used 27 vCPU-minutes."]}}